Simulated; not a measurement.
{"formula": "Bi3WO7", "space_group": "C2", "property": "magnetic ground state among collinear orders", "method": {"name": "r²SCAN+U (U = 3 eV on W)", "program": "dft", "known_error": "On oxides and halides with a U in our tests, it told rightly whether a magnet has a net moment or is an antiferromagnet in 158 of 184, missed measured ordered moments by 0.3 μB on average, and gave an order to 10 of 11 that really have none."}, "notes": ["The moments are spins alone, and a site's is that within a sphere whose radius is about 0.4 of its atom's shortest bond. That holds only a third to three quarters of a 4d or 5d ion's spin.", "A label such as O7 counts that element's sites, in the structure's order.", "The values with spin–orbit coupling rest on a further run, with no atom moved and the spins started along c. All the others leave it out.", "The gap in r²SCAN+U may be too narrow, but a U on Mo or W can also open a gap in a crystal that is really a metal.", "The magnetic orders were compared without spin–orbit coupling, which is strong on W, and can change which is lowest.", "A U can give moments to a compound with one d electron that really has none, as it does the metal SrVO₃, and VO₂, whose ions really pair.", "With a U, an order of the d orbitals can distort a crystal far more than it really does."], "caution": "Some of these results are doubtful; see the notes after them.", "values": {"magnetic_order": "antiferromagnetic", "kind_of_order_is_decided_in_this_method": true, "net_moment_μB_per_formula_unit": 0.0, "site_moments_μB": {"W": [0.38, -0.38], "O7": [0.04, -0.04]}, "with_spin_orbit": {"sizes_of_spin_moments_μB": {"W": 0.37}}, "without_it_on_the_same_k_points": {"sizes_of_spin_moments_μB": {"W": 0.38}}, "list_of_orders": [{"order": "the ground state's order (spins opposed in half of the W–W pairs at 3.81 Å and none at 6.75 Å)", "energy_meV_per_magnetic_atom": -3.8}, {"order": "spins opposed in half of the W–W pairs at 3.81 Å and all at 6.75 Å", "energy_meV_per_magnetic_atom": -3.2}, {"order": "parallel spins", "energy_meV_per_magnetic_atom": 0}, {"order": "spins opposed in none of the W–W pairs at 3.81 Å and all at 6.75 Å", "energy_meV_per_magnetic_atom": 1.4}, {"order": "spins opposed in all of the W–W pairs at 3.81 Å and all at 6.75 Å", "energy_meV_per_magnetic_atom": 14.6}]}, "structure": {"cell": {"a": 7.766, "b": 11.04, "c": 7.621, "beta": 90.98}, "sites": [["Bi", "4c", 0.0475, 0, 0.2489], ["Bi", "4c", 0.2337, 0.2602, 0.0203], ["Bi", "4c", 0.2386, 0.7419, 0.4929], ["W", "4c", 0.0054, 0.4914, 0.2504], ["O", "2a", 0, 0.1513, 0], ["O", "2a", 0, 0.4215, 0], ["O", "2a", 0, 0.8905, 0], ["O", "2b", 0, 0.1583, 0.5], ["O", "2b", 0, 0.5293, 0.5], ["O", "2b", 0, 0.8771, 0.5], ["O", "4c", 0.1586, 0.6081, 0.1957], ["O", "4c", 0.1645, 0.3532, 0.2883], ["O", "4c", 0.202, 0.6103, 0.778], ["O", "4c", 0.2056, 0.379, 0.7199]], "relaxed_in": "r²SCAN+U (U = 3 eV on W)", "starting_structure": "a calculated one from the Alexandria database"}, "ground_state": {"method": "r²SCAN+U", "program": "dft", "energy_above_hull_meV_per_atom": 80}, "notes_on_the_results": {"notes": ["By their coarse meshes of k-points, the list's energies can be several meV off.", "The crystal's relaxation began in space group C222_1 with 22 atoms in the primitive cell, and didn't keep that symmetry.", "Started from a learned potential's guess instead, DFT relaxes the crystal into another form, with space group P1 and 14.89 Å³ per atom, which is 4 meV per atom lower. That form is antiferromagnetic, with moments of up to 0.40 μB within atomic spheres.", "Spins are opposed in half of the W–W pairs at 3.81 Å. The spins form (001) layers 3.8 Å apart, two up and two down. The pairs that O bridges at over 140° are W–O–W at 3.81 Å (155°), all parallel.", "This is the lowest state found from nine collinear starts. The list's distances and energies, per W, are from rougher runs with fewer k-points, on the structure relaxed from parallel spins. With the full k-points, and relaxed only where that promised a gain, this state lies 4.2 meV per W below parallel spins. Relaxing this order promised next to no gain, so its structure is the one to which the parallel start relaxed. The list leaves out further states, from +16.2 up.", "The electrons with a U may settle in several states, and this is the lowest that a search found in this cell. The orbitals with a U have less symmetry than the starting structure, and the atoms were free to follow.", "The ground state's band edges weren't searched for again with spin–orbit coupling, so its gap with that may be too wide."]}}